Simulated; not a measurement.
{"formula": "SrBi5", "space_group": "Cmmm", "property": "relaxed structure and formation energy", "method": {"name": "r²SCAN+rVV10", "program": "dft"}, "notes": ["A learned potential took the relaxation's first steps, and DFT finished it. No distortion of lower symmetry was looked for, except any that an order of spins or orbitals brings, so the crystal may be unstable against one.", "The hull is built from a list of measured and predicted phases of these elements, in the same method. Most of those were relaxed by a learned potential and then loosely by DFT, which in a few left the potential's cell as it was.", "Without spin–orbit coupling, which lowers free atoms of Tl, Pb, Bi and Po, the cohesive energy is too high.", "The states at the Fermi level are averaged over about 0.1 eV.", "A label such as Bi1 counts that element's sites, in the structure's order.", "The formation energy is relative to fcc Sr (ferromagnetic in r²SCAN+rVV10, unlike the real metal; the moments lower that metal by about 8 meV per Sr atom) and rhombohedral Bi.", "Our list of phases has no other structure of this formula, so none was compared."], "values": {"formation_energy_eV_per_atom": -0.264, "energy_above_hull_meV_per_atom": 99, "cohesive_energy_eV_per_atom": 2.71, "band_gap_eV": 0.0, "states_at_fermi_level_per_eV_per_atom": 0.48, "unenhanced_sommerfeld_coefficient_mJ_per_K2_per_mol_of_atoms": 1.13, "density_g_per_cm3": 9.86, "volume_Å3_per_atom": 31.79, "magnetic_order": "none", "formation_energy_with_spin_orbit_eV_per_atom": -0.27, "band_gap_with_spin_orbit_eV": 0.0, "states_at_fermi_level_with_spin_orbit_per_eV_per_atom": 0.53, "dimensions_of_bonding": 3, "is_polar": false, "nearest_neighbours_Å": {"Bi–Bi": 3.35, "Sr–Bi": 3.41}, "neighbours": {"Sr": "12 Bi (4 at 3.41, 4 at 3.60 and 4 at 3.80 Å) [distorted cuboctahedron]", "Bi1": "4 Bi at 3.36 Å and 4 Sr at 3.41 Å", "Bi2": "8 Bi (2 at 3.36, 4 at 3.46 and 2 at 3.50 Å) and 2 Sr at 3.60 Å", "Bi3": "8 Bi (2 at 3.35, 4 at 3.46 and 2 at 3.50 Å) and 2 Sr at 3.80 Å"}, "lowest_mixture_of_other_formulas": [{"formula": "SrBi2", "space_group": "P2_1/m", "share_of_atoms": 0.5, "formation_energy_eV_per_atom": -0.726, "structure_is_by_analogy": true}, {"formula": "Bi", "share_of_atoms": 0.5}], "energy_above_that_mixture_meV_per_atom": 99}, "structure": {"cell": {"a": 5.173, "b": 16.567, "c": 4.452}, "sites": [["Sr", "2a", 0, 0, 0], ["Bi", "2c", 0.5, 0, 0.5], ["Bi", "4i", 0, 0.3485, 0], ["Bi", "4j", 0, 0.1858, 0.5]], "relaxed_in": "r²SCAN+rVV10", "before_relaxation": {"source": "a calculated one from the Alexandria database", "space_group": "Cmmm", "cell": {"a": 5.312, "b": 16.689, "c": 4.468}, "sites": [["Sr", "2a", 0, 0, 0], ["Bi", "2c", 0.5, 0, 0.5], ["Bi", "4i", 0, 0.3481, 0], ["Bi", "4j", 0, 0.1881, 0.5]]}}, "notes_on_the_results": {"notes": ["The values with spin–orbit coupling rest on a further run, with no atom moved. All the others leave it out. The coupling's change in the states at the Fermi level is only rough, above all near a band's edge, since its tetrahedra aren't corrected for the bands' curvature.", "No moments survive from a start with parallel spins."], "on_the_method": {"known_error": "On compounds with a large volume per atom in our tests, it missed measured formation enthalpies by 0.06 eV per atom and volumes by 1.7% on average. Its competing phases and elements may have used any of our builds. Put on one zero, their energies agreed within 0.13 meV per atom in nine of ten, but about one magnetic run in fifty ended in another state."}}, "run_times": {"relaxation_and_ground_state": ["The learned potential PET-MAD, first guess at the structure, which DFT may not use (6 atoms): 16 s on 4 vCPUs (AMD EPYC).", "r²SCAN+rVV10 single point, 4 runs (6 atoms): from 10 s (200 k-points, light settings) to 17 s (448 k-points) on 4 vCPUs (AMD EPYC), summing to 54 s.", "r²SCAN+rVV10 relaxation (6 atoms, 224 k-points, 8 steps): 10 s on 16 vCPUs (AMD EPYC).", "r²SCAN+rVV10 single point with band energies (6 atoms, 240 k-points, bands at 202 k-points): 9 s on 16 vCPUs (AMD EPYC).", "r²SCAN+rVV10 single point with density of states (6 atoms, 96 k-points, 768-point k-mesh for the density of states): 6 s on 16 vCPUs (AMD EPYC).", "r²SCAN+rVV10+SOC single point with density of states (6 atoms, 96 k-points, 768-point k-mesh for the density of states): 20 s on 16 vCPUs (AMD EPYC).", "Together these used 17 vCPU-minutes."]}}